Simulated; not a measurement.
{"formula": "C4H7CuNO5", "space_group": "P2_1/c", "property": "infrared spectrum", "method": {"name": "r²SCAN+rVV10, from the harmonic vibrations at Γ and the Born charges, with those charges from Berry phases, and with the electronic permittivity in HSE06", "program": "dft", "known_error": "In our tests of r²SCAN on 200 measured infrared and Raman lines of 41 crystals, half of the frequencies were within 1.6% and nine in ten within 7%, soft ones worst, but no intensity was compared with a measurement; none of those tests was on a magnet."}, "notes": ["In our tests HSE06's electronic permittivity was 5% below the measured one in MnO, and 7 to 25% below PBEsol+U's in four oxides.", "By symmetry, the optical modes are 54Ag + 54Bg, seen in Raman spectra alone; and 53Au + 52Bu, seen in infrared spectra alone.", "Only a few kinds of bond are examined in naming a mode's motion, so it may also stretch others.", "The lines are at their harmonic, transverse frequencies. Stability away from Γ wasn't calculated. Intensities are areas, averaged over directions and for a mole of the formula as it's written. A relative one has the largest as 100, and is null where symmetry forbids the line. Brackets give the direction of the field that is absorbed. Only the main shares of the kinetic energy are given.", "Harmonic stretches of bonds to H lie several per cent above the real ones.", "The remaining notes are on the crystal's structure and ground state.", "r²SCAN binds monovalent Cu in oxides too weakly against divalent Cu and the metal, by about 0.1 eV for each Cu atom in our test against measurement. So it makes Cu₂O unstable against CuO and Cu, though the real one is stable.", "Without a U, the gap in r²SCAN+rVV10 of a compound with moments on an open d shell can be several times too narrow.", "r²SCAN+rVV10 can choose the wrong magnetic order, or give one to a crystal that really has none."], "caution": "Some of these results are doubtful; see the notes after them.", "structure": {"cell": {"a": 5.664, "b": 9.86, "c": 11.758, "beta": 99.49}, "sites": [["N", "4e", 0.0455, 0.1514, 0.2478], ["H", "4e", 0.0134, 0.5111, 0.3882], ["H", "4e", -0.0671, 0.2095, 0.287], ["H", "4e", -0.0266, 0.5441, 0.8086], ["H", "4e", 0.267, 0.6078, 0.3745], ["H", "4e", 0.1465, 0.0624, 0.4106], ["H", "4e", 0.3498, 0.2342, 0.9533], ["H", "4e", 0.4047, 0.6864, 0.5826], ["Cu", "4e", 0.3384, 0.2399, 0.7303], ["C", "4e", -0.0008, 0.2039, 0.0402], ["C", "4e", 0.0735, 0.6129, 0.3688], ["C", "4e", 0.116, 0.0317, 0.3199], ["C", "4e", 0.3486, 0.5272, 0.7919], ["O", "4e", 0.1167, 0.7036, 0.5593], ["O", "4e", 0.1926, 0.2276, 0.5678], ["O", "4e", 0.374, 0.6548, 0.806], ["O", "4e", 0.4183, 0.1851, 0.894], ["O", "4e", 0.4973, 0.0504, 0.2594]], "relaxed_in": "r²SCAN+rVV10", "starting_structure": "a measured one from the Crystallography Open Database"}, "values": {"infrared_active_lines": 105, "strongest_line_cm-1": 3118, "its_intensity_km_per_mol": 2616, "total_intensity_km_per_mol": 9859, "highest_polar_longitudinal_frequency_cm-1": 3467, "lines": [{"frequency_cm-1": 33, "symmetry": "Ag", "relative_intensity": null, "raman_active": true, "kinetic_energy": "O 41%, C 25%, Cu 22%"}, {"frequency_cm-1": 44, "symmetry": "Ag", "relative_intensity": null, "raman_active": true, "kinetic_energy": "O 42%, Cu 34%, C 16%"}, {"frequency_cm-1": 56, "symmetry": "Bg", "relative_intensity": null, "raman_active": true, "kinetic_energy": "O 34%, Cu 29%, C 24%"}, {"frequency_cm-1": 68, "symmetry": "Ag", "relative_intensity": null, "raman_active": true, "kinetic_energy": "O 48%, Cu 36%"}, {"frequency_cm-1": 70, "symmetry": "Bg", "relative_intensity": null, "raman_active": true, "kinetic_energy": "O 64%, Cu 17%"}, {"frequency_cm-1": 73, "symmetry": "Bu (⊥ b)", "relative_intensity": 0, "raman_active": false, "kinetic_energy": "O 67%, C 25%"}, {"frequency_cm-1": 74, "symmetry": "Ag", "relative_intensity": null, "raman_active": true, "kinetic_energy": "O 49%, C 22%, Cu 20%"}, {"frequency_cm-1": 75, "symmetry": "Au (∥ b)", "relative_intensity": 0, "raman_active": false, "kinetic_energy": "O 63%, Cu 21%"}, {"frequency_cm-1": 81, "symmetry": "Au (∥ b)", "relative_intensity": 0, "raman_active": false, "kinetic_energy": "O 66%, C 17%"}, {"frequency_cm-1": 89, "symmetry": "Au (∥ b)", "relative_intensity": 0, "raman_active": false, "kinetic_energy": "O 55%, Cu 22%, C 19%", "motion": "turns C₄H₅O₄N groups"}, {"frequency_cm-1": 102, "symmetry": "Bg", "relative_intensity": null, "raman_active": true, "kinetic_energy": "O 68%, C 19%"}, {"frequency_cm-1": 105, "symmetry": "Ag", "relative_intensity": null, "raman_active": true, "kinetic_energy": "O 80%", "motion": "bends C₄H₅O₄N groups"}, {"frequency_cm-1": 109, "symmetry": "Bg", "relative_intensity": null, "raman_active": true, "kinetic_energy": "O 52%, Cu 29%"}, {"frequency_cm-1": 111, "symmetry": "Bu (⊥ b)", "relative_intensity": 0, "raman_active": false, "kinetic_energy": "O 73%"}, {"frequency_cm-1": 113, "symmetry": "Au (∥ b)", "relative_intensity": 0, "raman_active": false, "kinetic_energy": "O 37%, Cu 32%, C 20%"}, {"frequency_cm-1": 122, "symmetry": "Bu (⊥ b)", "relative_intensity": 0, "raman_active": false, "kinetic_energy": "O 66%"}, {"frequency_cm-1": 123, "symmetry": "Bg", "relative_intensity": null, "raman_active": true, "kinetic_energy": "O 50%, Cu 30%"}, {"frequency_cm-1": 126, "symmetry": "Bu (⊥ b)", "relative_intensity": 0, "raman_active": false, "kinetic_energy": "O 54%, Cu 28%"}, {"frequency_cm-1": 130, "symmetry": "Ag", "relative_intensity": null, "raman_active": true, "kinetic_energy": "O 53%, C 20%"}, {"frequency_cm-1": 138, "symmetry": "Au (∥ b)", "relative_intensity": 0, "raman_active": false, "kinetic_energy": "O 46%, C 22%, Cu 16%"}, {"frequency_cm-1": 143, "symmetry": "Ag", "relative_intensity": null, "raman_active": true, "kinetic_energy": "O 62%, C 22%"}, {"frequency_cm-1": 143, "symmetry": "Bg", "relative_intensity": null, "raman_active": true, "kinetic_energy": "O 69%"}, {"frequency_cm-1": 148, "symmetry": "Bu (⊥ b)", "relative_intensity": 0, "raman_active": false, "kinetic_energy": "O 50%, Cu 32%"}, {"frequency_cm-1": 151, "symmetry": "Au (∥ b)", "relative_intensity": 0, "raman_active": false, "kinetic_energy": "O 47%, C 26%, H 16%", "motion": "bends C₄H₅O₄N groups"}, {"frequency_cm-1": 162, "symmetry": "Bg", "relative_intensity": null, "raman_active": true, "kinetic_energy": "O 43%, C 31%, H 17%"}, {"frequency_cm-1": 170, "symmetry": "Au (∥ b)", "relative_intensity": 0, "raman_active": false, "kinetic_energy": "O 66%, C 21%"}, {"frequency_cm-1": 170, "symmetry": "Bu (⊥ b)", "relative_intensity": 0, "raman_active": false, "kinetic_energy": "O 60%, C 19%"}, {"frequency_cm-1": 172, "symmetry": "Bg", "relative_intensity": null, "raman_active": true, "kinetic_energy": "O 57%, Cu 31%"}, {"frequency_cm-1": 175, "symmetry": "Ag", "relative_intensity": null, "raman_active": true, "kinetic_energy": "O 37%, C 32%, H 18%"}, {"frequency_cm-1": 180, "symmetry": "Ag", "relative_intensity": null, "raman_active": true, "kinetic_energy": "O 84%"}, {"frequency_cm-1": 185, "symmetry": "Bu (⊥ b)", "relative_intensity": 0, "raman_active": false, "kinetic_energy": "O 41%, C 26%, Cu 16%"}, {"frequency_cm-1": 186, "symmetry": "Bg", "relative_intensity": null, "raman_active": true, "kinetic_energy": "O 52%, C 30%"}, {"frequency_cm-1": 187, "symmetry": "Ag", "relative_intensity": null, "raman_active": true, "kinetic_energy": "O 45%, C 34%"}, {"frequency_cm-1": 190, "symmetry": "Au (∥ b)", "relative_intensity": 1, "raman_active": false, "kinetic_energy": "O 47%, Cu 29%, C 18%"}, {"frequency_cm-1": 196, "symmetry": "Bu (⊥ b)", "relative_intensity": 0, "raman_active": false, "kinetic_energy": "O 61%, C 25%"}, {"frequency_cm-1": 196, "symmetry": "Au (∥ b)", "relative_intensity": 0, "raman_active": false, "kinetic_energy": "O 71%, C 16%", "motion": "bends C₄H₅O₄N groups"}, {"frequency_cm-1": 198, "symmetry": "Bg", "relative_intensity": null, "raman_active": true, "kinetic_energy": "O 57%, C 23%", "motion": "bends C₄H₅O₄N groups"}, {"frequency_cm-1": 208, "symmetry": "Ag", "relative_intensity": null, "raman_active": true, "kinetic_energy": "O 67%, Cu 22%"}, {"frequency_cm-1": 221, "symmetry": "Bu (⊥ b)", "relative_intensity": 0, "raman_active": false, "kinetic_energy": "O 68%", "motion": "bends C₄H₅O₄N groups"}, {"frequency_cm-1": 221, "symmetry": "Au (∥ b)", "relative_intensity": 0, "raman_active": false, "kinetic_energy": "O 73%"}, {"frequency_cm-1": 226, "symmetry": "Au (∥ b)", "relative_intensity": 2, "raman_active": false, "kinetic_energy": "O 50%, C 23%"}, {"frequency_cm-1": 229, "symmetry": "Bg", "relative_intensity": null, "raman_active": true, "kinetic_energy": "O 47%, Cu 24%, C 18%"}, {"frequency_cm-1": 229, "symmetry": "Ag", "relative_intensity": null, "raman_active": true, "kinetic_energy": "O 56%, C 24%", "motion": "bends C₄H₅O₄N groups"}, {"frequency_cm-1": 236, "symmetry": "Bu (⊥ b)", "relative_intensity": 0, "raman_active": false, "kinetic_energy": "C 35%, O 34%"}, {"frequency_cm-1": 240, "symmetry": "Bg", "relative_intensity": null, "raman_active": true, "kinetic_energy": "O 54%, C 26%", "motion": "bends C₄H₅O₄N groups"}, {"frequency_cm-1": 251, "symmetry": "Bg", "relative_intensity": null, "raman_active": true, "kinetic_energy": "O 55%, Cu 17%, C 16%"}, {"frequency_cm-1": 258, "symmetry": "Au (∥ b)", "relative_intensity": 0, "raman_active": false, "kinetic_energy": "O 45%, Cu 22%, C 18%"}, {"frequency_cm-1": 270, "symmetry": "Bu (⊥ b)", "relative_intensity": 0, "raman_active": false, "kinetic_energy": "O 46%, C 21%, Cu 17%"}, {"frequency_cm-1": 273, "symmetry": "Ag", "relative_intensity": null, "raman_active": true, "kinetic_energy": "O 46%, Cu 34%"}, {"frequency_cm-1": 275, "symmetry": "Bg", "relative_intensity": null, "raman_active": true, "kinetic_energy": "O 43%, Cu 26%, C 20%"}, {"frequency_cm-1": 275, "symmetry": "Bu (⊥ b)", "relative_intensity": 0, "raman_active": false, "kinetic_energy": "O 50%, Cu 26%"}, {"frequency_cm-1": 306, "symmetry": "Ag", "relative_intensity": null, "raman_active": true, "kinetic_energy": "O 59%, C 20%"}, {"frequency_cm-1": 307, "symmetry": "Ag", "relative_intensity": null, "raman_active": true, "kinetic_energy": "C 32%, O 25%, H 23%", "motion": "bends C₄H₅O₄N groups"}, {"frequency_cm-1": 308, "symmetry": "Au (∥ b)", "relative_intensity": 0, "raman_active": false, "kinetic_energy": "O 26%, C 26%, Cu 23%"}, {"frequency_cm-1": 309, "symmetry": "Bg", "relative_intensity": null, "raman_active": true, "kinetic_energy": "O 80%", "motion": "shifts H₂O groups"}, {"frequency_cm-1": 314, "symmetry": "Au (∥ b)", "relative_intensity": 0, "raman_active": false, "kinetic_energy": "O 73%"}, {"frequency_cm-1": 315, "symmetry": "Bu (⊥ b)", "relative_intensity": 3, "raman_active": false, "kinetic_energy": "O 54%, C 19%, Cu 17%"}, {"frequency_cm-1": 331, "symmetry": "Au (∥ b)", "relative_intensity": 0, "raman_active": false, "kinetic_energy": "O 56%, C 17%", "motion": "bends C₄H₅O₄N groups"}, {"frequency_cm-1": 347, "symmetry": "Bg", "relative_intensity": null, "raman_active": true, "kinetic_energy": "O 31%, C 24%, Cu 20%", "motion": "bends C₄H₅O₄N groups"}, {"frequency_cm-1": 352, "symmetry": "Bu (⊥ b)", "relative_intensity": 2, "raman_active": false, "kinetic_energy": "O 50%, H 16%, C 15%", "motion": "bends C₄H₅O₄N groups"}, {"frequency_cm-1": 355, "symmetry": "Ag", "relative_intensity": null, "raman_active": true, "kinetic_energy": "O 57%, Cu 17%"}, {"frequency_cm-1": 413, "symmetry": "Ag", "relative_intensity": null, "raman_active": true, "kinetic_energy": "O 69%", "motion": "stretches Cu–O"}, {"frequency_cm-1": 416, "symmetry": "Au (∥ b)", "relative_intensity": 0, "raman_active": false, "kinetic_energy": "O 40%, C 18%, H 18%", "motion": "bends C₄H₅O₄N groups"}, {"frequency_cm-1": 417, "symmetry": "Bg", "relative_intensity": null, "raman_active": true, "kinetic_energy": "O 47%, C 18%, H 16%", "motion": "bends C₄H₅O₄N groups"}, {"frequency_cm-1": 418, "symmetry": "Bu (⊥ b)", "relative_intensity": 2, "raman_active": false, "kinetic_energy": "O 65%, Cu 22%", "motion": "shifts H₂O groups"}, {"frequency_cm-1": 430, "symmetry": "Ag", "relative_intensity": null, "raman_active": true, "kinetic_energy": "O 41%, C 19%, H 17%", "motion": "bends C₄H₅O₄N groups"}, {"frequency_cm-1": 434, "symmetry": "Bu (⊥ b)", "relative_intensity": 2, "raman_active": false, "kinetic_energy": "O 48%, C 23%", "motion": "bends C₄H₅O₄N groups"}, {"frequency_cm-1": 447, "symmetry": "Au (∥ b)", "relative_intensity": 0, "raman_active": false, "kinetic_energy": "O 62%, Cu 17%", "motion": "stretches Cu–O"}, {"frequency_cm-1": 456, "symmetry": "Bg", "relative_intensity": null, "raman_active": true, "kinetic_energy": "O 60%, Cu 18%", "motion": "stretches Cu–O"}, {"frequency_cm-1": 492, "symmetry": "Au (∥ b)", "relative_intensity": 0, "raman_active": false, "kinetic_energy": "O 51%, H 18%, C 18%", "motion": "bends C₄H₅O₄N groups"}, {"frequency_cm-1": 493, "symmetry": "Ag", "relative_intensity": null, "raman_active": true, "kinetic_energy": "O 43%, N 35%", "motion": "bends C₄H₅O₄N groups"}, {"frequency_cm-1": 494, "symmetry": "Bg", "relative_intensity": null, "raman_active": true, "kinetic_energy": "O 40%, C 24%, H 22%", "motion": "bends C₄H₅O₄N groups"}, {"frequency_cm-1": 499, "symmetry": "Bu (⊥ b)", "relative_intensity": 0, "raman_active": false, "kinetic_energy": "O 38%, N 37%", "motion": "bends C₄H₅O₄N groups"}, {"frequency_cm-1": 499, "symmetry": "Au (∥ b)", "relative_intensity": 0, "raman_active": false, "kinetic_energy": "N 49%, O 21%, H 16%", "motion": "bends C₄H₅O₄N groups"}, {"frequency_cm-1": 505, "symmetry": "Bg", "relative_intensity": null, "raman_active": true, "kinetic_energy": "N 50%, O 27%", "motion": "bends C₄H₅O₄N groups"}, {"frequency_cm-1": 511, "symmetry": "Bu (⊥ b)", "relative_intensity": 1, "raman_active": false, "kinetic_energy": "O 28%, H 25%, N 23%", "motion": "bends C₄H₅O₄N groups"}, {"frequency_cm-1": 514, "symmetry": "Ag", "relative_intensity": null, "raman_active": true, "kinetic_energy": "O 27%, H 26%, N 25%", "motion": "bends C₄H₅O₄N groups"}, {"frequency_cm-1": 556, "symmetry": "Bu (⊥ b)", "relative_intensity": 0, "raman_active": false, "kinetic_energy": "O 34%, C 32%, H 27%", "motion": "bends C₄H₅O₄N groups"}, {"frequency_cm-1": 559, "symmetry": "Bg", "relative_intensity": null, "raman_active": true, "kinetic_energy": "C 33%, O 32%, H 30%", "motion": "bends C₄H₅O₄N groups"}, {"frequency_cm-1": 561, "symmetry": "Ag", "relative_intensity": null, "raman_active": true, "kinetic_energy": "C 32%, O 32%, H 30%", "motion": "bends C₄H₅O₄N groups"}, {"frequency_cm-1": 562, "symmetry": "Au (∥ b)", "relative_intensity": 0, "raman_active": false, "kinetic_energy": "C 33%, O 31%, H 30%", "motion": "bends C₄H₅O₄N groups"}, {"frequency_cm-1": 605, "symmetry": "Au (∥ b)", "relative_intensity": 0, "raman_active": false, "kinetic_energy": "C 44%, H 21%, O 17%", "motion": "bends C₄H₅O₄N groups"}, {"frequency_cm-1": 608, "symmetry": "Bg", "relative_intensity": null, "raman_active": true, "kinetic_energy": "C 45%, O 20%, H 19%", "motion": "bends C₄H₅O₄N groups"}, {"frequency_cm-1": 610, "symmetry": "Ag", "relative_intensity": null, "raman_active": true, "kinetic_energy": "C 40%, O 21%, N 20%", "motion": "bends C₄H₅O₄N groups"}, {"frequency_cm-1": 612, "symmetry": "Bu (⊥ b)", "relative_intensity": 0, "raman_active": false, "kinetic_energy": "C 41%, O 21%, H 20%", "motion": "bends C₄H₅O₄N groups"}, {"frequency_cm-1": 625, "symmetry": "Bg", "relative_intensity": null, "raman_active": true, "kinetic_energy": "O 52%, C 22%, H 17%", "motion": "bends C₄H₅O₄N groups"}, {"frequency_cm-1": 626, "symmetry": "Ag", "relative_intensity": null, "raman_active": true, "kinetic_energy": "O 53%, C 24%", "motion": "bends C₄H₅O₄N groups"}, {"frequency_cm-1": 627, "symmetry": "Bu (⊥ b)", "relative_intensity": 1, "raman_active": false, "kinetic_energy": "O 52%, C 25%", "motion": "bends C₄H₅O₄N groups"}, {"frequency_cm-1": 628, "symmetry": "Au (∥ b)", "relative_intensity": 1, "raman_active": false, "kinetic_energy": "O 55%, C 22%", "motion": "bends C₄H₅O₄N groups"}, {"frequency_cm-1": 659, "symmetry": "Bu (⊥ b)", "relative_intensity": 9, "raman_active": false, "kinetic_energy": "H 86%", "motion": "turns H₂O groups"}, {"frequency_cm-1": 661, "symmetry": "Bg", "relative_intensity": null, "raman_active": true, "kinetic_energy": "H 82%", "motion": "turns H₂O groups"}, {"frequency_cm-1": 662, "symmetry": "Ag", "relative_intensity": null, "raman_active": true, "kinetic_energy": "H 84%", "motion": "turns H₂O groups"}, {"frequency_cm-1": 664, "symmetry": "Au (∥ b)", "relative_intensity": 0, "raman_active": false, "kinetic_energy": "H 86%", "motion": "turns H₂O groups"}, {"frequency_cm-1": 737, "symmetry": "Ag", "relative_intensity": null, "raman_active": true, "kinetic_energy": "C 41%, O 37%", "motion": "bends C₄H₅O₄N groups"}, {"frequency_cm-1": 740, "symmetry": "Au (∥ b)", "relative_intensity": 0, "raman_active": false, "kinetic_energy": "C 42%, O 35%", "motion": "bends C₄H₅O₄N groups"}, {"frequency_cm-1": 744, "symmetry": "Bu (⊥ b)", "relative_intensity": 2, "raman_active": false, "kinetic_energy": "C 40%, O 37%", "motion": "bends C₄H₅O₄N groups"}, {"frequency_cm-1": 744, "symmetry": "Bg", "relative_intensity": null, "raman_active": true, "kinetic_energy": "C 41%, O 37%", "motion": "bends C₄H₅O₄N groups"}, {"frequency_cm-1": 760, "symmetry": "Bu (⊥ b)", "relative_intensity": 0, "raman_active": false, "kinetic_energy": "O 44%, C 38%", "motion": "bends C₄H₅O₄N groups"}, {"frequency_cm-1": 760, "symmetry": "Ag", "relative_intensity": null, "raman_active": true, "kinetic_energy": "O 45%, C 38%", "motion": "bends C₄H₅O₄N groups"}, {"frequency_cm-1": 762, "symmetry": "Bg", "relative_intensity": null, "raman_active": true, "kinetic_energy": "O 44%, C 38%", "motion": "bends C₄H₅O₄N groups"}, {"frequency_cm-1": 763, "symmetry": "Au (∥ b)", "relative_intensity": 0, "raman_active": false, "kinetic_energy": "O 47%, C 37%", "motion": "bends C₄H₅O₄N groups"}, {"frequency_cm-1": 782, "symmetry": "Au (∥ b)", "relative_intensity": 8, "raman_active": false, "kinetic_energy": "H 92%", "motion": "turns H₂O groups"}, {"frequency_cm-1": 783, "symmetry": "Bu (⊥ b)", "relative_intensity": 2, "raman_active": false, "kinetic_energy": "H 89%", "motion": "turns H₂O groups"}, {"frequency_cm-1": 790, "symmetry": "Ag", "relative_intensity": null, "raman_active": true, "kinetic_energy": "H 91%", "motion": "turns H₂O groups"}, {"frequency_cm-1": 797, "symmetry": "Bg", "relative_intensity": null, "raman_active": true, "kinetic_energy": "H 91%", "motion": "turns H₂O groups"}, {"frequency_cm-1": 916, "symmetry": "Bg", "relative_intensity": null, "raman_active": true, "kinetic_energy": "O 44%, C 40%, H 15%", "motion": "stretches C–C"}, {"frequency_cm-1": 917, "symmetry": "Bu (⊥ b)", "relative_intensity": 0, "raman_active": false, "kinetic_energy": "O 44%, C 40%", "motion": "stretches C–C"}, {"frequency_cm-1": 921, "symmetry": "Au (∥ b)", "relative_intensity": 0, "raman_active": false, "kinetic_energy": "O 44%, C 43%", "motion": "stretches C–C"}, {"frequency_cm-1": 921, "symmetry": "Ag", "relative_intensity": null, "raman_active": true, "kinetic_energy": "O 44%, C 43%", "motion": "stretches C–C"}, {"frequency_cm-1": 932, "symmetry": "Au (∥ b)", "relative_intensity": 0, "raman_active": false, "kinetic_energy": "H 77%, C 18%", "motion": "turns H₂O groups"}, {"frequency_cm-1": 933, "symmetry": "Ag", "relative_intensity": null, "raman_active": true, "kinetic_energy": "H 60%, C 31%"}, {"frequency_cm-1": 934, "symmetry": "Bu (⊥ b)", "relative_intensity": 2, "raman_active": false, "kinetic_energy": "H 41%, C 39%"}, {"frequency_cm-1": 937, "symmetry": "Bg", "relative_intensity": null, "raman_active": true, "kinetic_energy": "H 70%, C 21%", "motion": "turns H₂O groups"}, {"frequency_cm-1": 940, "symmetry": "Au (∥ b)", "relative_intensity": 0, "raman_active": false, "kinetic_energy": "C 44%, O 32%, H 20%"}, {"frequency_cm-1": 940, "symmetry": "Ag", "relative_intensity": null, "raman_active": true, "kinetic_energy": "C 33%, H 33%, O 31%"}, {"frequency_cm-1": 940, "symmetry": "Bg", "relative_intensity": null, "raman_active": true, "kinetic_energy": "C 40%, O 36%, H 22%"}, {"frequency_cm-1": 941, "symmetry": "Bu (⊥ b)", "relative_intensity": 0, "raman_active": false, "kinetic_energy": "H 63%, O 22%"}, {"frequency_cm-1": 956, "symmetry": "Ag", "relative_intensity": null, "raman_active": true, "kinetic_energy": "H 64%, C 27%"}, {"frequency_cm-1": 958, "symmetry": "Bg", "relative_intensity": null, "raman_active": true, "kinetic_energy": "H 61%, C 32%", "motion": "bends C₄H₅O₄N groups"}, {"frequency_cm-1": 958, "symmetry": "Bu (⊥ b)", "relative_intensity": 0, "raman_active": false, "kinetic_energy": "H 51%, C 40%", "motion": "bends C₄H₅O₄N groups"}, {"frequency_cm-1": 960, "symmetry": "Au (∥ b)", "relative_intensity": 0, "raman_active": false, "kinetic_energy": "H 59%, C 28%", "motion": "bends C₄H₅O₄N groups"}, {"frequency_cm-1": 979, "symmetry": "Au (∥ b)", "relative_intensity": 0, "raman_active": false, "kinetic_energy": "C 52%, H 23%, O 18%"}, {"frequency_cm-1": 980, "symmetry": "Bu (⊥ b)", "relative_intensity": 0, "raman_active": false, "kinetic_energy": "C 50%, H 22%, O 22%"}, {"frequency_cm-1": 981, "symmetry": "Bg", "relative_intensity": null, "raman_active": true, "kinetic_energy": "C 51%, H 23%, O 20%"}, {"frequency_cm-1": 982, "symmetry": "Ag", "relative_intensity": null, "raman_active": true, "kinetic_energy": "C 51%, O 21%, H 21%"}, {"frequency_cm-1": 1042, "symmetry": "Bu (⊥ b)", "relative_intensity": 0, "raman_active": false, "kinetic_energy": "C 44%, H 34%, N 19%", "motion": "bends C₄H₅O₄N groups"}, {"frequency_cm-1": 1043, "symmetry": "Bg", "relative_intensity": null, "raman_active": true, "kinetic_energy": "C 43%, H 34%, N 19%", "motion": "bends C₄H₅O₄N groups"}, {"frequency_cm-1": 1044, "symmetry": "Ag", "relative_intensity": null, "raman_active": true, "kinetic_energy": "C 44%, H 34%, N 19%", "motion": "bends C₄H₅O₄N groups"}, {"frequency_cm-1": 1045, "symmetry": "Au (∥ b)", "relative_intensity": 1, "raman_active": false, "kinetic_energy": "C 44%, H 33%, N 19%", "motion": "bends C₄H₅O₄N groups"}, {"frequency_cm-1": 1103, "symmetry": "Bu (⊥ b)", "relative_intensity": 0, "raman_active": false, "kinetic_energy": "N 39%, C 35%, H 24%", "motion": "stretches C–N antisymmetrically"}, {"frequency_cm-1": 1105, "symmetry": "Bg", "relative_intensity": null, "raman_active": true, "kinetic_energy": "N 39%, C 35%, H 23%", "motion": "stretches C–N antisymmetrically"}, {"frequency_cm-1": 1105, "symmetry": "Ag", "relative_intensity": null, "raman_active": true, "kinetic_energy": "N 39%, C 37%, H 22%", "motion": "stretches C–N antisymmetrically"}, {"frequency_cm-1": 1106, "symmetry": "Au (∥ b)", "relative_intensity": 0, "raman_active": false, "kinetic_energy": "N 40%, C 37%, H 20%", "motion": "stretches C–N antisymmetrically"}, {"frequency_cm-1": 1117, "symmetry": "Bg", "relative_intensity": null, "raman_active": true, "kinetic_energy": "H 77%, C 16%", "motion": "bends C₄H₅O₄N groups"}, {"frequency_cm-1": 1119, "symmetry": "Bu (⊥ b)", "relative_intensity": 1, "raman_active": false, "kinetic_energy": "H 76%, C 17%", "motion": "bends C₄H₅O₄N groups"}, {"frequency_cm-1": 1120, "symmetry": "Au (∥ b)", "relative_intensity": 3, "raman_active": false, "kinetic_energy": "H 79%", "motion": "bends C₄H₅O₄N groups"}, {"frequency_cm-1": 1121, "symmetry": "Ag", "relative_intensity": null, "raman_active": true, "kinetic_energy": "H 78%", "motion": "bends C₄H₅O₄N groups"}, {"frequency_cm-1": 1245, "symmetry": "Au (∥ b)", "relative_intensity": 0, "raman_active": false, "kinetic_energy": "H 88%", "motion": "bends C₄H₅O₄N groups"}, {"frequency_cm-1": 1247, "symmetry": "Bu (⊥ b)", "relative_intensity": 1, "raman_active": false, "kinetic_energy": "H 87%", "motion": "bends C₄H₅O₄N groups"}, {"frequency_cm-1": 1248, "symmetry": "Ag", "relative_intensity": null, "raman_active": true, "kinetic_energy": "H 87%", "motion": "bends C₄H₅O₄N groups"}, {"frequency_cm-1": 1249, "symmetry": "Bg", "relative_intensity": null, "raman_active": true, "kinetic_energy": "H 85%", "motion": "bends C₄H₅O₄N groups"}, {"frequency_cm-1": 1256, "symmetry": "Bu (⊥ b)", "relative_intensity": 2, "raman_active": false, "kinetic_energy": "H 79%", "motion": "bends C₄H₅O₄N groups"}, {"frequency_cm-1": 1257, "symmetry": "Au (∥ b)", "relative_intensity": 2, "raman_active": false, "kinetic_energy": "H 78%", "motion": "bends C₄H₅O₄N groups"}, {"frequency_cm-1": 1259, "symmetry": "Ag", "relative_intensity": null, "raman_active": true, "kinetic_energy": "H 77%", "motion": "bends C₄H₅O₄N groups"}, {"frequency_cm-1": 1260, "symmetry": "Bg", "relative_intensity": null, "raman_active": true, "kinetic_energy": "H 80%", "motion": "bends C₄H₅O₄N groups"}, {"frequency_cm-1": 1332, "symmetry": "Ag", "relative_intensity": null, "raman_active": true, "kinetic_energy": "H 62%, C 24%", "motion": "bends C₄H₅O₄N groups"}, {"frequency_cm-1": 1332, "symmetry": "Au (∥ b)", "relative_intensity": 5, "raman_active": false, "kinetic_energy": "H 61%, C 25%", "motion": "bends C₄H₅O₄N groups"}, {"frequency_cm-1": 1341, "symmetry": "Bu (⊥ b)", "relative_intensity": 0, "raman_active": false, "kinetic_energy": "H 66%, C 22%", "motion": "bends C₄H₅O₄N groups"}, {"frequency_cm-1": 1342, "symmetry": "Bg", "relative_intensity": null, "raman_active": true, "kinetic_energy": "H 65%, C 23%", "motion": "bends C₄H₅O₄N groups"}, {"frequency_cm-1": 1352, "symmetry": "Bu (⊥ b)", "relative_intensity": 0, "raman_active": false, "kinetic_energy": "H 65%, C 22%", "motion": "bends C₄H₅O₄N groups"}, {"frequency_cm-1": 1353, "symmetry": "Au (∥ b)", "relative_intensity": 1, "raman_active": false, "kinetic_energy": "H 64%, C 23%", "motion": "bends C₄H₅O₄N groups"}, {"frequency_cm-1": 1360, "symmetry": "Bg", "relative_intensity": null, "raman_active": true, "kinetic_energy": "H 60%, C 23%", "motion": "bends C₄H₅O₄N groups"}, {"frequency_cm-1": 1362, "symmetry": "Ag", "relative_intensity": null, "raman_active": true, "kinetic_energy": "H 66%, C 21%", "motion": "bends C₄H₅O₄N groups"}, {"frequency_cm-1": 1386, "symmetry": "Bu (⊥ b)", "relative_intensity": 5, "raman_active": false, "kinetic_energy": "H 42%, C 31%, O 19%"}, {"frequency_cm-1": 1390, "symmetry": "Bg", "relative_intensity": null, "raman_active": true, "kinetic_energy": "H 49%, C 30%, O 15%"}, {"frequency_cm-1": 1391, "symmetry": "Ag", "relative_intensity": null, "raman_active": true, "kinetic_energy": "H 45%, C 36%"}, {"frequency_cm-1": 1399, "symmetry": "Au (∥ b)", "relative_intensity": 7, "raman_active": false, "kinetic_energy": "H 40%, C 39%, O 17%"}, {"frequency_cm-1": 1407, "symmetry": "Bg", "relative_intensity": null, "raman_active": true, "kinetic_energy": "C 49%, H 33%, O 18%"}, {"frequency_cm-1": 1409, "symmetry": "Bu (⊥ b)", "relative_intensity": 12, "raman_active": false, "kinetic_energy": "C 52%, H 28%, O 19%", "motion": "stretches C–O"}, {"frequency_cm-1": 1409, "symmetry": "Au (∥ b)", "relative_intensity": 1, "raman_active": false, "kinetic_energy": "C 49%, H 26%, O 23%", "motion": "stretches C–O"}, {"frequency_cm-1": 1414, "symmetry": "Ag", "relative_intensity": null, "raman_active": true, "kinetic_energy": "C 48%, H 27%, O 24%", "motion": "stretches C–O symmetrically"}, {"frequency_cm-1": 1430, "symmetry": "Au (∥ b)", "relative_intensity": 4, "raman_active": false, "kinetic_energy": "H 59%, C 29%", "motion": "bends C₄H₅O₄N groups"}, {"frequency_cm-1": 1436, "symmetry": "Ag", "relative_intensity": null, "raman_active": true, "kinetic_energy": "H 56%, C 31%", "motion": "bends C₄H₅O₄N groups"}, {"frequency_cm-1": 1439, "symmetry": "Bg", "relative_intensity": null, "raman_active": true, "kinetic_energy": "H 53%, C 33%", "motion": "bends C₄H₅O₄N groups"}, {"frequency_cm-1": 1443, "symmetry": "Bu (⊥ b)", "relative_intensity": 0, "raman_active": false, "kinetic_energy": "H 57%, C 31%", "motion": "bends C₄H₅O₄N groups"}, {"frequency_cm-1": 1451, "symmetry": "Ag", "relative_intensity": null, "raman_active": true, "kinetic_energy": "H 70%, C 22%", "motion": "bends C₄H₅O₄N groups"}, {"frequency_cm-1": 1451, "symmetry": "Bu (⊥ b)", "relative_intensity": 6, "raman_active": false, "kinetic_energy": "H 76%, C 19%", "motion": "bends C₄H₅O₄N groups"}, {"frequency_cm-1": 1454, "symmetry": "Au (∥ b)", "relative_intensity": 0, "raman_active": false, "kinetic_energy": "H 84%", "motion": "bends C₄H₅O₄N groups"}, {"frequency_cm-1": 1456, "symmetry": "Bg", "relative_intensity": null, "raman_active": true, "kinetic_energy": "H 71%, C 22%", "motion": "bends C₄H₅O₄N groups"}, {"frequency_cm-1": 1466, "symmetry": "Bu (⊥ b)", "relative_intensity": 2, "raman_active": false, "kinetic_energy": "H 77%, C 16%", "motion": "bends C₄H₅O₄N groups"}, {"frequency_cm-1": 1468, "symmetry": "Au (∥ b)", "relative_intensity": 0, "raman_active": false, "kinetic_energy": "H 78%, C 16%", "motion": "bends C₄H₅O₄N groups"}, {"frequency_cm-1": 1469, "symmetry": "Ag", "relative_intensity": null, "raman_active": true, "kinetic_energy": "H 86%", "motion": "bends C₄H₅O₄N groups"}, {"frequency_cm-1": 1470, "symmetry": "Bg", "relative_intensity": null, "raman_active": true, "kinetic_energy": "H 81%", "motion": "bends C₄H₅O₄N groups"}, {"frequency_cm-1": 1601, "symmetry": "Bg", "relative_intensity": null, "raman_active": true, "kinetic_energy": "C 68%, O 28%", "motion": "stretches C–O antisymmetrically"}, {"frequency_cm-1": 1608, "symmetry": "Ag", "relative_intensity": null, "raman_active": true, "kinetic_energy": "C 67%, O 27%", "motion": "stretches C–O antisymmetrically"}, {"frequency_cm-1": 1613, "symmetry": "Bu (⊥ b)", "relative_intensity": 41, "raman_active": false, "kinetic_energy": "C 67%, O 27%", "motion": "stretches C–O antisymmetrically"}, {"frequency_cm-1": 1614, "symmetry": "Au (∥ b)", "relative_intensity": 33, "raman_active": false, "kinetic_energy": "C 65%, O 27%", "motion": "stretches C–O antisymmetrically"}, {"frequency_cm-1": 1616, "symmetry": "Ag", "relative_intensity": null, "raman_active": true, "kinetic_energy": "C 69%, O 28%", "motion": "stretches C–O antisymmetrically"}, {"frequency_cm-1": 1642, "symmetry": "Au (∥ b)", "relative_intensity": 5, "raman_active": false, "kinetic_energy": "C 60%, O 25%", "motion": "stretches C–O antisymmetrically"}, {"frequency_cm-1": 1647, "symmetry": "Bg", "relative_intensity": null, "raman_active": true, "kinetic_energy": "C 53%, H 24%, O 23%", "motion": "stretches C–O antisymmetrically"}, {"frequency_cm-1": 1650, "symmetry": "Bu (⊥ b)", "relative_intensity": 3, "raman_active": false, "kinetic_energy": "C 58%, O 25%, H 18%", "motion": "stretches C–O antisymmetrically"}, {"frequency_cm-1": 1663, "symmetry": "Ag", "relative_intensity": null, "raman_active": true, "kinetic_energy": "H 92%", "motion": "bends H₂O groups"}, {"frequency_cm-1": 1667, "symmetry": "Bu (⊥ b)", "relative_intensity": 7, "raman_active": false, "kinetic_energy": "H 76%", "motion": "bends H₂O groups"}, {"frequency_cm-1": 1671, "symmetry": "Bg", "relative_intensity": null, "raman_active": true, "kinetic_energy": "H 72%, C 16%", "motion": "bends H₂O groups"}, {"frequency_cm-1": 1674, "symmetry": "Au (∥ b)", "relative_intensity": 0, "raman_active": false, "kinetic_energy": "H 77%", "motion": "bends H₂O groups"}, {"frequency_cm-1": 3023, "symmetry": "Bg", "relative_intensity": null, "raman_active": true, "kinetic_energy": "H 94%", "motion": "stretches C–H symmetrically"}, {"frequency_cm-1": 3023, "symmetry": "Ag", "relative_intensity": null, "raman_active": true, "kinetic_energy": "H 94%", "motion": "stretches C–H symmetrically"}, {"frequency_cm-1": 3025, "symmetry": "Au (∥ b)", "relative_intensity": 1, "raman_active": false, "kinetic_energy": "H 95%", "motion": "stretches C–H symmetrically"}, {"frequency_cm-1": 3025, "symmetry": "Bu (⊥ b)", "relative_intensity": 0, "raman_active": false, "kinetic_energy": "H 95%", "motion": "stretches C–H symmetrically"}, {"frequency_cm-1": 3026, "symmetry": "Ag", "relative_intensity": null, "raman_active": true, "kinetic_energy": "H 94%", "motion": "stretches C–H"}, {"frequency_cm-1": 3026, "symmetry": "Bg", "relative_intensity": null, "raman_active": true, "kinetic_energy": "H 94%", "motion": "stretches C–H"}, {"frequency_cm-1": 3028, "symmetry": "Bu (⊥ b)", "relative_intensity": 0, "raman_active": false, "kinetic_energy": "H 94%", "motion": "stretches C–H"}, {"frequency_cm-1": 3029, "symmetry": "Au (∥ b)", "relative_intensity": 0, "raman_active": false, "kinetic_energy": "H 94%", "motion": "stretches C–H"}, {"frequency_cm-1": 3074, "symmetry": "Ag", "relative_intensity": null, "raman_active": true, "kinetic_energy": "H 90%", "motion": "stretches C–H antisymmetrically"}, {"frequency_cm-1": 3074, "symmetry": "Bu (⊥ b)", "relative_intensity": 0, "raman_active": false, "kinetic_energy": "H 90%", "motion": "stretches C–H antisymmetrically"}, {"frequency_cm-1": 3074, "symmetry": "Bg", "relative_intensity": null, "raman_active": true, "kinetic_energy": "H 90%", "motion": "stretches C–H antisymmetrically"}, {"frequency_cm-1": 3074, "symmetry": "Au (∥ b)", "relative_intensity": 0, "raman_active": false, "kinetic_energy": "H 90%", "motion": "stretches C–H antisymmetrically"}, {"frequency_cm-1": 3117, "symmetry": "Ag", "relative_intensity": null, "raman_active": true, "kinetic_energy": "H 93%", "motion": "stretches O–H"}, {"frequency_cm-1": 3118, "symmetry": "Bu (⊥ b)", "relative_intensity": 100, "raman_active": false, "kinetic_energy": "H 93%", "motion": "stretches O–H"}, {"frequency_cm-1": 3121, "symmetry": "Bg", "relative_intensity": null, "raman_active": true, "kinetic_energy": "H 93%", "motion": "stretches O–H"}, {"frequency_cm-1": 3127, "symmetry": "Au (∥ b)", "relative_intensity": 0, "raman_active": false, "kinetic_energy": "H 92%"}, {"frequency_cm-1": 3129, "symmetry": "Bu (⊥ b)", "relative_intensity": 8, "raman_active": false, "kinetic_energy": "H 92%", "motion": "stretches C–H"}, {"frequency_cm-1": 3130, "symmetry": "Ag", "relative_intensity": null, "raman_active": true, "kinetic_energy": "H 92%", "motion": "stretches C–H"}, {"frequency_cm-1": 3130, "symmetry": "Au (∥ b)", "relative_intensity": 0, "raman_active": false, "kinetic_energy": "H 93%"}, {"frequency_cm-1": 3131, "symmetry": "Bg", "relative_intensity": null, "raman_active": true, "kinetic_energy": "H 92%", "motion": "stretches C–H"}, {"frequency_cm-1": 3404, "symmetry": "Ag", "relative_intensity": null, "raman_active": true, "kinetic_energy": "H 93%", "motion": "stretches N–H"}, {"frequency_cm-1": 3405, "symmetry": "Bu (⊥ b)", "relative_intensity": 13, "raman_active": false, "kinetic_energy": "H 93%", "motion": "stretches N–H"}, {"frequency_cm-1": 3406, "symmetry": "Au (∥ b)", "relative_intensity": 5, "raman_active": false, "kinetic_energy": "H 93%", "motion": "stretches N–H"}, {"frequency_cm-1": 3408, "symmetry": "Bg", "relative_intensity": null, "raman_active": true, "kinetic_energy": "H 93%", "motion": "stretches N–H"}, {"frequency_cm-1": 3440, "symmetry": "Bu (⊥ b)", "relative_intensity": 50, "raman_active": false, "kinetic_energy": "H 94%", "motion": "stretches O–H"}, {"frequency_cm-1": 3440, "symmetry": "Ag", "relative_intensity": null, "raman_active": true, "kinetic_energy": "H 94%", "motion": "stretches O–H"}, {"frequency_cm-1": 3448, "symmetry": "Bg", "relative_intensity": null, "raman_active": true, "kinetic_energy": "H 94%", "motion": "stretches O–H"}, {"frequency_cm-1": 3457, "symmetry": "Au (∥ b)", "relative_intensity": 0, "raman_active": false, "kinetic_energy": "H 94%", "motion": "stretches O–H"}]}, "ground_state": {"method": "r²SCAN+rVV10", "program": "dft", "energy_above_hull_meV_per_atom": 144, "magnetic_order": "ferromagnetic", "kind_of_order_is_decided_in_this_method": false}, "notes_on_the_results": {"notes": ["The Born charges, as means over directions and each element's atoms, are −0.66 for N, 0.29 for H, 1.77 for Cu, 0.87 for C and −1.32 for O. A line's dipole needn't follow from the mean Born charges, since their principal values run from −0.08 to 1.73 for H, from 1.25 to 2.23 for Cu, from −0.36 to 3.17 for C and from −2.74 to −0.48 for O.", "The lowest vibration at Γ, at 33 cm⁻¹, is too near zero to tell whether the crystal would distort.", "The remaining notes are on the crystal's structure and ground state.", "The crystal's relaxation moved far from the starting structure.", "Its volume ends 7% smaller and its cell's a ends 14% shorter than in the measured structure from which it began. The calculation leaves out thermal and zero-point expansion.", "The magnetic order is undecided, since the lowest states are too close to rank with confidence.", "The gap depends on the order: in r²SCAN+rVV10 and on the same k-points, another state, with opposed spins and no net moment, has a gap that is 0.15 eV wider."]}, "run_times": {"this_property": ["r²SCAN+rVV10 finite-difference Γ-point phonons with their ground state (72 atoms, 24 k-points, spin-polarised): 52 min on 16 vCPUs (AMD EPYC).", "r²SCAN+rVV10 single point with Berry-phase polarisation, 109 runs (72 atoms, 45 k-points, spin-polarised): 40 s to 1.8 min each on 16 vCPUs (AMD EPYC), summing to 2.4 h.", "HSE06 single point (72 atoms, 8 k-points, spin-polarised): 49 s on 16 vCPUs (AMD EPYC).", "HSE06 DFPT permittivity and Born charges with their ground state (72 atoms, 8 k-points, further k-points of its own for the field's response, spin-polarised): 9.8 min on 32 vCPUs (AMD EPYC).", "Together these used 57 vCPU-hours."]}}